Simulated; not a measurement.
{"formula": "ZrNi2Pd", "space_group": "P4/mmm", "property": "electric field gradients and quadrupole couplings", "method": {"name": "r²SCAN", "program": "our DFT code", "known_error": "In our tests on 74 crystals, 83 quadrupole couplings of various elements lay typically 10% from the measured ones, and within 25% four times in five, though small ones can be far off."}, "notes": ["The gradients are for atoms at rest. Vzz is the tensor's principal value of largest size. A coupling is the size of eQVzz/h, for the isotope's tabulated quadrupole moment Q (Stone, IAEA, INDC(NDS)-0833, 2021).", "The gradient at Pd is what is left of large parts that cancel. In our repeats of gradients over 0.3 × 10²¹ V/m² that passed our other checks, our DFT code's and VASP's sizes differed by over a quarter at 3 of 36 sites of Pd and 12 of 55 of Pt.", "The gradient at Ni is less sure than the known error says. In our repeats of gradients over 0.3 × 10²¹ V/m² that passed our other checks, our DFT code's and VASP's sizes differed by over a quarter at 17 of 48 sites of Ni and 12 of 44 of Ir, against 4% of all others."], "caution": "Some of these results are doubtful; see the notes after them.", "values": {"sites": {"Zr": {"Vzz_1e21_V_per_m2": 0.48, "asymmetry": 0.0, "isotope": "91Zr", "quadrupole_coupling_size_MHz": 2.06, "highest_NQR_line_MHz": 0.617}, "Ni": {"Vzz_1e21_V_per_m2": -3.96, "asymmetry": 0.67, "Vzz_axis": "at right angles to c", "isotope": "61Ni", "quadrupole_coupling_size_MHz": 15.5, "highest_NQR_line_MHz": 8.3}, "Pd": {"Vzz_1e21_V_per_m2": -7.38, "asymmetry": 0.0, "isotope": "105Pd", "quadrupole_coupling_size_MHz": 118, "highest_NQR_line_MHz": 35.3}}}, "structure": {"cell": {"a": 3.87, "c": 3.725}, "sites": [["Zr", "1a", 0, 0, 0], ["Ni", "2e", 0, 0.5, 0.5], ["Pd", "1c", 0.5, 0.5, 0]], "relaxed_in": "r²SCAN", "starting_structure": "a calculated one from the Alexandria database"}, "ground_state": {"method": "r²SCAN", "program": "our DFT code", "energy_above_hull_meV_per_atom": 74, "magnetic_order": "none"}, "notes_on_the_results": {"notes": ["By Löwdin's projections, Ni's d orbitals hold 8.88 electrons, and dxy + dx²−y² − (dxz + dyz)/2 − dz² is −0.04, with z along the axis of Vzz. These counts move charge from anions to cations, so they compare only between sites with like neighbours, and to about 0.03 electron. A positive imbalance makes Vzz more positive, but uneven p orbitals, which aren't counted, often outweigh it.", "At Zr and Pd, a coarser mesh of k-points may change the gradient by up to a quarter, or by 0.04 × 10²¹ V/m² where it is small."]}, "run_times": {"this_property": ["Our DFT code, r²SCAN single point with electric field gradients (4 atoms, 17,640 k-points): 18 s on 16 vCPUs (AMD EPYC).", "Our DFT code, r²SCAN single point with electric field gradients (4 atoms, 6,750 k-points): 20 s on 4 vCPUs (AMD EPYC).", "Our DFT code, r²SCAN single point (4 atoms, 3,718 k-points): 35 s on 4 vCPUs (Intel Xeon).", "Together these used 8.5 vCPU-minutes."]}}